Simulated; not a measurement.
{"formula": "Fr2Ag2ZrSe4", "space_group": "C222", "property": "lattice thermal conductivity", "of": {"temperature_K": 600}, "method": {"name": "the phonons' Boltzmann equation with three-phonon, four-phonon and isotope scattering, and wave-like tunnelling between branches, on forces from r²SCAN+rVV10", "program": "The DFT code, phono3py 4.13 and FourPhonon 1.3, with our own scripts for the force constants", "known_error": "In our tests near 300 K, some in PBEsol, crystals that were too anharmonic for this method or had imaginary modes came out at 0.3 to 4 times the measured value."}, "notes": ["The crystal is taken as perfectly ordered, and any mixing of its elements on one kind of site, as in a solid solution, would usually lower the conductivity, and greatly if their masses differ widely.", "An element's sites are numbered in the order in which the structure lists them.", "Fr is taken as one isotope, and the defects that radioactive decay leaves in a real crystal, which lower its conductivity, are left out.", "Wavevectors q are in the reciprocal axes of the conventional cell.", "The vibrations are calculated without spin–orbit coupling, which can shift them with such heavy atoms.", "The remaining notes are on the crystal's structure and ground state.", "Nearly all the compounds of Fr from which the hull is built are copies of like elements' compounds, so a missing competing phase is likelier than usual.", "r²SCAN+rVV10 puts Cu's and Ag's filled d levels too high, so such a compound's gap is typically 0.6 to 1.1 eV too narrow, and can close."], "caution": "Some of these results are doubtful; see the notes after them.", "values": {"conductivity_W_per_m_K": null}, "structure": {"cell": {"a": 6.303, "b": 14.521, "c": 6.296}, "sites": [["Fr", "4k", 0.25, 0.25, 0.2694], ["Ag", "2a", 0, 0, 0], ["Ag", "2c", 0.5, 0, 0.5], ["Zr", "2b", 0, 0.5, 0], ["Se", "8l", 0.2335, 0.3976, 0.7683]], "relaxed_in": "r²SCAN+rVV10", "starting_structure": "a guess, made by putting other elements into another crystal's structure, with its cell estimated from like compounds, by learned potentials and a fit to DFT's volumes"}, "ground_state": {"method": "r²SCAN+rVV10", "program": "dft", "energy_above_hull_meV_per_atom": 0, "magnetic_order": "none"}, "notes_on_the_results": {"notes": ["The conductivity isn't settled, since in displacements as large as thermal motion's at 600 K the cubic forces are 30.1% of the harmonic ones, and we trust force constants of the lattice at rest only up to 30%. The fitted force constants give no imaginary phonon.", "Its phonons' widths are on average 8.9% of their frequencies, where we trust this perturbation theory only up to 8%. Without four-phonon scattering, whose calculated rates are unsure once they are so high, the mean width would be 5.4%. The solution itself came to 0.37 W/(m K), as a mean over directions. That and the figures below may be far off, and count as no values. In our tests, crystals that were too anharmonic mostly came out at 0.4 to 0.9 times their measured conductivities, but CuI at 4 times. The force constants were fitted to the forces in 158 randomly displaced supercells, with Born charges found by perturbation theory with r²SCAN.", "By direction, the solution came to 0.40 W/(m K) along a, 0.30 along b and 0.42 along c.", "The heat capacity is 1.28 MJ/(m³ K). In displacements as large as classical thermal motion's, the cubic forces are 30% of the harmonic ones. The strongest bonds set that figure, which says little of a loosely held atom. Over all the modes, most of which carry little heat, the phonons' widths are on average 8.9% of their frequencies, and would be 5.4% without four-phonon scattering. Four-phonon collisions make 25% of the scattering of those that carry the heat.", "Half of the heat is carried by phonons below 23 cm⁻¹, and nine tenths below 79, in a spectrum that reaches 284 and whose widest gap runs from 159 to 216. Half is carried by free paths of over 6.6 nm, in modes that hold 1.1% of the heat capacity. Half is carried by phonons that are faster than 1.3 km/s, and half by those that live longer than 4.9 ps. These medians follow whichever modes still carry the heat, so more scattering can raise them.", "By frequency, in steps of 10 cm⁻¹ from zero, the shares of the heat are 9, 31, 22, 7, 5, 3, 5, 7, 4 and 3%, with 3% above 100. By branch, counted from the lowest at each wavevector, the first 6 carry 25, 18, 23, 4, 2 and 1%, and the other 21 together 28%.", "These are the 8 modes with the largest shares of the heat on this mesh of 1,210 wavevectors, each with its number of equivalent wavevectors, its frequency, speed and lifetime, and their joint share: branch 3 at q = (0, 1/5, 0), ×2, 11 cm⁻¹, 2.4 km/s, 44 ps, 3.7%; branch 3 at q = (1/11, 0, 1/11), ×4, 18 cm⁻¹, 2.5 km/s, 15 ps, 2.5%; branch 3 at q = (0, 0, 1/11), ×2, 14 cm⁻¹, 2.9 km/s, 18 ps, 2.4%; branch 3 at q = (1/11, 0, 0), ×2, 14 cm⁻¹, 2.8 km/s, 19 ps, 2.3%; branch 3 at q = (1/11, 1/5, 1/11), ×8, 22 cm⁻¹, 2.4 km/s, 7.9 ps, 2.2%; branch 1 at q = (0, 1/5, 1/11), ×4, 9 cm⁻¹, 1.4 km/s, 42 ps, 2.1%; branch 1 at q = (1/11, 1/5, 1/11), ×8, 11 cm⁻¹, 1.3 km/s, 23 ps, 2.0%; branch 3 at q = (0, 1/5, 1/11), ×4, 18 cm⁻¹, 2.7 km/s, 8.3 ps, 1.6%. The modes nearest Γ also stand for the longer waves that the mesh misses, so their shares, and those of the lowest frequencies, depend on the mesh. The four-phonon rates are sampled at random, so the lifetime and share of a mode that is scattered mostly that way can be far off.", "It would be 32% higher without four-phonon scattering, the same with one isotope of each element, and the same by relaxation times, which treat every collision as resisting the flow. Tunnelling between modes gives 25% of it, or 0.09 W/(m K), which is left out of the shares of the heat above. Our own correction for the longest sound waves, which phono3py's mesh samples poorly, gives 9% of the conductivity. In grains of 100 nm, whose walls scatter every phonon, it is 0.33 W/(m K), or 89% as much. That includes 0.09 W/(m K) of tunnelling, which was calculated again with the walls' scattering added to the modes' widths. Of the heat in those grains, tunnelling aside, half is carried below 27 cm⁻¹ and nine tenths below 83, and the lowest three branches carry 60%. With tunnelling, the conductivity within such a grain is 0.36 W/(m K) along a, 0.25 along b and 0.38 along c. Tunnelling isn't calculated again for the mean values without four-phonon scattering and with one isotope of each element, but is held at 0.09 W/(m K).", "By the fitted force constants, the lowest optical mode at Γ is 30 cm⁻¹, with 77% of its kinetic energy on Fr and 14% on Ag (13% on Ag2); and the lowest mode of the waves that double the cell, at q = (0, 0, 1/2), is 25 cm⁻¹, moving the atoms mostly along a, with 52% of its kinetic energy on Fr and 32% on Se. Under 40 cm⁻¹ the fit can be off by tens of cm⁻¹, and can hide a weak instability. A mode can be low because its atoms are heavy, so these shares needn't show which atom is held most loosely.", "At 600 K its phonons are strongly damped. Heat then also shifts their frequencies, which is left out, and can change the value by a third or more.", "A separate calculation of its harmonic spectrum, by frozen waves, found no imaginary mode at its own wavevectors."]}, "run_times": {"this_property": ["Drawing of randomly displaced supercells: 1 s on 4 vCPUs (AMD EPYC).", "r²SCAN+rVV10 single point, 150 runs: from 31 s (27 atoms, 2×2×2 k-mesh) to 5.7 min (45 atoms, 9 k-points) on 16 vCPUs, summing to 3.9 h.", "r²SCAN+rVV10 single point, 12 runs (27 atoms, 6 k-points): 2.5 to 3.8 min each on 4 vCPUs (Intel Xeon), summing to 36 min.", "r²SCAN DFPT permittivity and Born charges with their ground state (9 atoms, 75 k-points, 768-point k-mesh for the field's response in a reduced basis): 10 min on 16 vCPUs (Intel Xeon).", "phono3py and FourPhonon, phonon Boltzmann transport with three-phonon scattering and randomly sampled four-phonon processes, after a fit of force constants to given forces (9 atoms, 1,210 three-phonon q-points): 4.2 min on 16 vCPUs (AMD EPYC).", "Together these used 69 vCPU-hours."]}}